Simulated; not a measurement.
{"formula": "NdBi2O4I", "space_group": "P4/mmm", "property": "infrared spectrum", "method": {"name": "r²SCAN, from the harmonic vibrations at Γ and the Born charges", "program": "our DFT code", "known_error": "In our tests of r²SCAN on 200 measured infrared and Raman lines of 41 crystals, half of the frequencies were within 1.6% and nine in ten within 7%, soft ones worst, but no intensity was compared with a measurement; none of those tests used our PAW files with 4f in the core."}, "notes": ["By symmetry, the optical modes are 2A1g + B1g + 3Eg, seen in Raman spectra alone; 3A2u + 4Eu, seen in infrared spectra alone; and B2u, seen in neither.", "Only a few kinds of bond are examined in naming a mode's motion, so it may also stretch others.", "The lines are at their harmonic, transverse frequencies. Stability away from Γ wasn't calculated. Intensities are areas, averaged over directions and for a mole of the formula as it's written. A relative one has the largest as 100, and is null where symmetry forbids the line. Brackets give the direction of the field that is absorbed. Only the main shares of the kinetic energy are given.", "The values leave out spin–orbit coupling.", "The remaining notes are on the crystal's structure and ground state.", "Nd is calculated as trivalent, with its 4f electrons held in the core, so their moment and levels are left out. Its PAW file is pslibrary's, regenerated with an added f projector that was set by agreement with VASP.", "The gap in r²SCAN is typically 20 to 30% too narrow, by our tests.", "With spin–orbit coupling a gap in r²SCAN is usually too narrow, so it needn't be nearer the real one than the gap without.", "The ground state's values with spin–orbit coupling are our DFT code's without it, plus the changes that VASP finds in r²SCAN, since our DFT code can't add it with our PAW files that hold 4f electrons in the core."], "caution": "The crystal's structure or ground state is in some doubt; see the notes after the results.", "values": {"infrared_active_lines": 7, "strongest_line_cm-1": 254, "its_intensity_km_per_mol": 5402, "total_intensity_km_per_mol": 7974, "highest_polar_longitudinal_frequency_cm-1": 511, "lines": [{"frequency_cm-1": 51, "symmetry": "Eu (⊥ c)", "relative_intensity": 4, "raman_active": false, "kinetic_energy": "I 82%, Bi 16%"}, {"frequency_cm-1": 57, "symmetry": "Eg", "relative_intensity": null, "raman_active": true, "kinetic_energy": "Bi 97%"}, {"frequency_cm-1": 67, "symmetry": "A2u (∥ c)", "relative_intensity": 2, "raman_active": false, "kinetic_energy": "I 82%"}, {"frequency_cm-1": 105, "symmetry": "Eu (⊥ c)", "relative_intensity": 3, "raman_active": false, "kinetic_energy": "Nd 68%, Bi 26%"}, {"frequency_cm-1": 116, "symmetry": "A1g", "relative_intensity": null, "raman_active": true, "kinetic_energy": "Bi 96%"}, {"frequency_cm-1": 196, "symmetry": "A2u (∥ c)", "relative_intensity": 0, "raman_active": false, "kinetic_energy": "Nd 67%, Bi 31%"}, {"frequency_cm-1": 254, "symmetry": "Eu (⊥ c)", "relative_intensity": 100, "raman_active": false, "kinetic_energy": "O 87%", "motion": "stretches Bi–O"}, {"frequency_cm-1": 257, "symmetry": "Eg", "relative_intensity": null, "raman_active": true, "kinetic_energy": "O 97%", "motion": "stretches Bi–O"}, {"frequency_cm-1": 300, "symmetry": "B2u", "relative_intensity": null, "raman_active": false, "kinetic_energy": "O 100%"}, {"frequency_cm-1": 394, "symmetry": "A2u (∥ c)", "relative_intensity": 31, "raman_active": false, "kinetic_energy": "O 91%"}, {"frequency_cm-1": 402, "symmetry": "B1g", "relative_intensity": null, "raman_active": true, "kinetic_energy": "O 100%"}, {"frequency_cm-1": 422, "symmetry": "Eu (⊥ c)", "relative_intensity": 7, "raman_active": false, "kinetic_energy": "O 100%", "motion": "stretches Bi–O"}, {"frequency_cm-1": 437, "symmetry": "Eg", "relative_intensity": null, "raman_active": true, "kinetic_energy": "O 100%"}, {"frequency_cm-1": 514, "symmetry": "A1g", "relative_intensity": null, "raman_active": true, "kinetic_energy": "O 96%"}]}, "structure": {"cell": {"a": 3.978, "c": 9.744}, "sites": [["Nd", "1a", 0, 0, 0], ["Bi", "2h", 0.5, 0.5, 0.2587], ["O", "4i", 0, 0.5, 0.1499], ["I", "1b", 0, 0, 0.5]], "relaxed_in": "r²SCAN", "starting_structure": "a measured one from the Crystallography Open Database"}, "ground_state": {"method": "r²SCAN", "program": "our DFT code", "energy_above_hull_meV_per_atom": 0, "magnetic_order_without_4f_moments": "none"}, "notes_on_the_results": {"notes": ["The Born charges, as means over directions and each element's atoms, are 4.46 for Nd, 4.58 for Bi, −2.94 for O and −1.86 for I. A line's dipole needn't follow from the mean Born charges, since their principal values run from 3.80 to 5.79 for Nd, from 2.91 to 5.42 for Bi and from −4.12 to −2.26 for O.", "The remaining notes are on the crystal's structure and ground state.", "The ground state's band edges weren't searched for again with spin–orbit coupling, so its gap with that may be too wide."]}, "run_times": {"this_property": ["Our DFT code, r²SCAN DFPT Γ-point phonons, permittivity and Born charges with their ground state (8 atoms, 100 k-points, 400-point k-mesh for the field's response in a reduced basis, 864-point k-mesh for the sum of the electric susceptibility): 2.0 min on 16 vCPUs (AMD EPYC)."]}}